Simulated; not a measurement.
{"material": "amorphous In₀.₈Ga₀.₂O₁.₅ on InP", "family": "amorphous insulators on silicon, germanium and other cubic channels", "design": {"channel": "InP", "host": "In", "guest": "Ga", "share": 0.2, "nitrogen": 0}, "what": "one cell of amorphous In₀.₈Ga₀.₂O₁.₅", "formula": "Ga9In37O69", "method": "Quenched from the melt with the learned potential PET-MAD, which also gave the vibrations, and relaxed with its cell in r²SCAN (our DFT code). The gap with vibrations is from one snapshot, so its difference from the gap at rest is noisy. A gap is at Γ. It passes over one filled level for every 20 anions, and up to as many empty ones that are spread over fewer than ten atoms. The optical permittivity is from r²SCAN in VASP.", "check_against_measurements": {"summary": "This method failed its check, against internal photoemission from one group on 12 channels and photoemission from seven groups on silicon. Between channels, a change in the insulator's conduction edge over the channel's valence edge was 0.68 eV off (root mean square), where 0.5 was allowed and predicting no change gives 0.70. A change of insulator was 0.69 eV off for electrons, against 0.64, and 0.87 for holes, against 0.92. Without silica, both were about twice as far off as predicting no change. Against internal photoemission, the conduction edges of insulators other than silica lay 0.5 eV too low on silicon, on average, and 0.5 eV too high on germanium. Barriers for holes were 0.7 eV too high on average, and Al₂O₃'s and HfO₂'s on silicon 0.9 to 2.3 eV too high. Nine of the alloy channels weren't compared, SiGe among them. The channel's gap, which the barrier for electrons subtracts, is unchecked, as are the density, the permittivity and the bonds.", "properties": {}}, "caveats": ["By our own rule, a cell is partly crystallised if its cations' strongest Bragg peak is over half a perfect crystal's. Glassy ones have 0.15 to 0.4 of it, and some lie between.", "The hybrid's gaps of these glasses can miss those of real films by about 2 eV either way. Silica's is 9.9 eV against a measured 8.9 (Afanas'ev and Stesmans, 2000)."], "quench_ps": 13.8, "partly_crystallised": false, "density_g_cm3": 6.483, "optical_permittivity_zz": 4.416, "gap_ev": {"r2scan": 1.355, "hse06": 2.345, "dielectric_dependent_pbe0": 2.851, "dielectric_dependent_pbe0_with_vibrations": 2.685}, "cations": {"Ga": {"anions_around": 4.667, "median_bond_angstrom": 1.908}, "In": {"anions_around": 5.459, "median_bond_angstrom": 2.15}}, "largest_force_left_ev_angstrom": 0.019, "structure_from_learned_potential": {"lattice_angstrom": [[11.51, 0.0, 0.0], [0.0, 11.51, 0.0], [0.0, 0.0, 11.51]], "sites_fractional": [["O", 0.9977, 0.5517, 0.9995], ["In", 0.0356, 0.9037, 0.4611], ["In", 0.0577, 0.4305, 0.8596], ["O", 0.6052, 0.1533, 0.7122], ["O", 0.5668, 0.561, 0.1543], ["O", 0.7394, 0.3505, 0.1285], ["O", 0.6767, 0.3188, 0.8945], ["In", 0.6898, 0.1639, 0.1471], ["O", 0.7176, 0.0766, 0.9873], ["O", 0.3996, 0.807, 0.8691], ["O", 0.4273, 0.9408, 0.3851], ["O", 0.0713, 0.7188, 0.1224], ["O", 0.349, 0.9089, 0.1678], ["O", 0.6437, 0.9773, 0.2835], ["O", 0.2054, 0.4887, 0.9421], ["In", 0.9614, 0.9698, 0.1873], ["In", 0.576, 0.1636, 0.8984], ["O", 0.0011, 0.0603, 0.5741], ["O", 0.909, 0.7839, 0.3893], ["In", 0.5767, 0.3774, 0.3893], ["In", 0.6764, 0.6586, 0.5051], ["In", 0.5217, 0.8374, 0.2476], ["In", 0.5555, 0.0832, 0.4037], ["In", 0.4703, 0.535, 0.6322], ["In", 0.2704, 0.012, 0.3019], ["O", 0.4014, 0.6944, 0.288], ["Ga", 0.8326, 0.2983, 0.87], ["In", 0.0629, 0.2087, 0.0904], ["In", 0.8874, 0.1955, 0.3349], ["O", 0.3155, 0.1122, 0.7021], ["O", 0.8579, 0.2926, 0.4783], ["O", 0.1178, 0.9084, 0.2797], ["O", 0.4098, 0.2482, 0.8495], ["O", 0.0825, 0.0818, 0.8001], ["O", 0.4367, 0.2054, 0.467], ["Ga", 0.2487, 0.1743, 0.8515], ["O", 0.3563, 0.6825, 0.5699], ["O", 0.7293, 0.8262, 0.5711], ["O", 0.8335, 0.8521, 0.1525], ["In", 0.7652, 0.553, 0.761], ["O", 0.8175, 0.9938, 0.744], ["Ga", 0.3495, 0.618, 0.4219], ["O", 0.6955, 0.0582, 0.5186], ["O", 0.077, 0.0314, 0.0661], ["Ga", 0.1565, 0.5778, 0.0672], ["O", 0.2111, 0.976, 0.477], ["O", 0.8708, 0.1303, 0.168], ["O", 0.7171, 0.5039, 0.3715], ["In", 0.4287, 0.9374, 0.0075], ["In", 0.1871, 0.4095, 0.6077], ["Ga", 0.9425, 0.0861, 0.7198], ["Ga", 0.3744, 0.9565, 0.7695], ["O", 0.2682, 0.4718, 0.4342], ["O", 0.9734, 0.5345, 0.2939], ["O", 0.6868, 0.8247, 0.828], ["In", 0.3015, 0.2978, 0.3792], ["O", 0.2964, 0.6634, 0.0763], ["In", 0.7667, 0.9064, 0.404], ["In", 0.7422, 0.8964, 0.9954], ["O", 0.6179, 0.6259, 0.6776], ["O", 0.0063, 0.8104, 0.6175], ["In", 0.3474, 0.4185, 0.8632], ["In", 0.2642, 0.7025, 0.7829], ["O", 0.2222, 0.2392, 0.0032], ["O", 0.1311, 0.7596, 0.8924], ["In", 0.2298, 0.7678, 0.2125], ["Ga", 0.6843, 0.6033, 0.2457], ["O", 0.658, 0.2215, 0.3233], ["O", 0.1706, 0.3107, 0.7723], ["O", 0.807, 0.5965, 0.1457], ["O", 0.9118, 0.6636, 0.7899], ["O", 0.4374, 0.4123, 0.028], ["In", 0.883, 0.4655, 0.4424], ["O", 0.2631, 0.1808, 0.2447], ["Ga", 0.1301, 0.5312, 0.3481], ["O", 0.5093, 0.1457, 0.0799], ["In", 0.642, 0.9665, 0.6884], ["O", 0.6597, 0.7369, 0.3366], ["O", 0.2815, 0.013, 0.908], ["In", 0.0102, 0.6343, 0.6217], ["O", 0.5732, 0.8375, 0.0669], ["O", 0.8323, 0.578, 0.5784], ["O", 0.5054, 0.547, 0.4535], ["In", 0.9033, 0.4352, 0.1333], ["O", 0.9147, 0.0164, 0.3649], ["In", 0.3721, 0.2564, 0.1102], ["O", 0.9226, 0.8552, 0.9244], ["O", 0.6608, 0.5752, 0.9082], ["In", 0.8547, 0.8238, 0.7273], ["O", 0.8575, 0.2187, 0.7334], ["In", 0.9251, 0.7073, 0.2284], ["O", 0.5099, 0.0016, 0.8569], ["O", 0.2537, 0.8674, 0.6978], ["O", 0.1791, 0.2584, 0.5066], ["O", 0.365, 0.3946, 0.6631], ["O", 0.4086, 0.5831, 0.8031], ["In", 0.3896, 0.5359, 0.1692], ["In", 0.4537, 0.234, 0.6511], ["In", 0.6239, 0.4436, 0.0247], ["In", 0.1073, 0.9393, 0.9119], ["O", 0.4753, 0.9345, 0.6372], ["Ga", 0.9851, 0.7054, 0.9378], ["O", 0.1457, 0.5588, 0.7179], ["O", 0.0536, 0.4975, 0.5042], ["In", 0.7336, 0.2252, 0.5982], ["O", 0.9556, 0.311, 0.9779], ["O", 0.6029, 0.3516, 0.5725], ["O", 0.4299, 0.3698, 0.2652], ["In", 0.3468, 0.8624, 0.5374], ["In", 0.5484, 0.7076, 0.8623], ["O", 0.8875, 0.4308, 0.7933], ["O", 0.2, 0.4908, 0.2026], ["In", 0.1693, 0.1055, 0.6023], ["O", 0.0031, 0.3083, 0.2321], ["O", 0.1901, 0.6809, 0.3747]]}, "structure_after_r2scan": {"lattice_angstrom": [[11.463, 0.102, 0.225], [0.102, 11.641, 0.154], [0.225, 0.154, 11.486]], "sites_fractional": [["O", 0.9957, 0.5608, 0.0013], ["In", 0.034, 0.9103, 0.4569], ["In", 0.0594, 0.4393, 0.8656], ["O", 0.6015, 0.1515, 0.7151], ["O", 0.5672, 0.557, 0.1551], ["O", 0.7417, 0.3546, 0.1256], ["O", 0.6783, 0.3146, 0.8952], ["In", 0.696, 0.1712, 0.1385], ["O", 0.7202, 0.0717, 0.985], ["O", 0.4005, 0.7987, 0.8578], ["O", 0.4306, 0.948, 0.3857], ["O", 0.0795, 0.7218, 0.1346], ["O", 0.3508, 0.9091, 0.1716], ["O", 0.6467, 0.9781, 0.2829], ["O", 0.2054, 0.4994, 0.9447], ["In", 0.9597, 0.9666, 0.1862], ["In", 0.5764, 0.1574, 0.9025], ["O", 0.9995, 0.0594, 0.5693], ["O", 0.9091, 0.7904, 0.3842], ["In", 0.5778, 0.3771, 0.3902], ["In", 0.681, 0.6611, 0.5016], ["In", 0.5229, 0.8421, 0.2514], ["In", 0.5586, 0.0861, 0.4011], ["In", 0.4856, 0.5152, 0.6329], ["In", 0.2724, 0.015, 0.3015], ["O", 0.398, 0.6998, 0.2976], ["Ga", 0.8362, 0.3, 0.8656], ["In", 0.0487, 0.2036, 0.0848], ["In", 0.8727, 0.1971, 0.3299], ["O", 0.3142, 0.1143, 0.7097], ["O", 0.8541, 0.2897, 0.4778], ["O", 0.12, 0.9157, 0.2806], ["O", 0.4102, 0.2464, 0.8577], ["O", 0.0738, 0.0751, 0.7919], ["O", 0.4514, 0.2163, 0.4698], ["Ga", 0.2558, 0.1744, 0.8635], ["O", 0.3515, 0.6895, 0.5776], ["O", 0.725, 0.8255, 0.5687], ["O", 0.8361, 0.8517, 0.1463], ["In", 0.7709, 0.5485, 0.7546], ["O", 0.8102, 0.9903, 0.7364], ["Ga", 0.3461, 0.6188, 0.4336], ["O", 0.6926, 0.0603, 0.5189], ["O", 0.0687, 0.028, 0.0544], ["Ga", 0.1627, 0.5944, 0.0657], ["O", 0.2115, 0.9778, 0.4778], ["O", 0.8742, 0.131, 0.1608], ["O", 0.7168, 0.5026, 0.3723], ["In", 0.4199, 0.907, 0.0026], ["In", 0.1867, 0.4048, 0.615], ["Ga", 0.9347, 0.0819, 0.7157], ["Ga", 0.3711, 0.959, 0.7714], ["O", 0.2688, 0.4721, 0.4395], ["O", 0.9745, 0.5358, 0.2967], ["O", 0.6841, 0.8204, 0.8253], ["In", 0.3068, 0.2993, 0.3882], ["O", 0.3053, 0.6739, 0.0799], ["In", 0.7659, 0.9097, 0.4037], ["In", 0.7403, 0.8928, 0.9928], ["O", 0.6205, 0.622, 0.6742], ["O", 0.0068, 0.8078, 0.609], ["In", 0.3446, 0.4174, 0.8658], ["In", 0.2667, 0.6996, 0.7683], ["O", 0.2209, 0.2335, 0.0148], ["O", 0.1333, 0.7516, 0.8903], ["In", 0.2304, 0.769, 0.224], ["Ga", 0.6796, 0.6018, 0.2453], ["O", 0.669, 0.2229, 0.3219], ["O", 0.1761, 0.3143, 0.7891], ["O", 0.8075, 0.5996, 0.1471], ["O", 0.912, 0.6604, 0.7791], ["O", 0.4326, 0.4187, 0.0289], ["In", 0.883, 0.4596, 0.4428], ["O", 0.2747, 0.1848, 0.2568], ["Ga", 0.1306, 0.5323, 0.3518], ["O", 0.5212, 0.1699, 0.0853], ["In", 0.6364, 0.9661, 0.6892], ["O", 0.6577, 0.7346, 0.3341], ["O", 0.2761, 0.0069, 0.9113], ["In", 0.0155, 0.6336, 0.6072], ["O", 0.5741, 0.8358, 0.0718], ["O", 0.8351, 0.5802, 0.5715], ["O", 0.5015, 0.5474, 0.4555], ["In", 0.9025, 0.4406, 0.1343], ["O", 0.9104, 0.0207, 0.3611], ["In", 0.3711, 0.264, 0.1148], ["O", 0.9199, 0.8505, 0.911], ["O", 0.6632, 0.5692, 0.9034], ["In", 0.851, 0.8216, 0.7185], ["O", 0.8537, 0.2163, 0.7327], ["In", 0.922, 0.7063, 0.2277], ["O", 0.5051, 0.9984, 0.8624], ["O", 0.2484, 0.8773, 0.7018], ["O", 0.1896, 0.2531, 0.5227], ["O", 0.3645, 0.3907, 0.6669], ["O", 0.4117, 0.5761, 0.7966], ["In", 0.3898, 0.5402, 0.1745], ["In", 0.45, 0.2307, 0.6562], ["In", 0.6202, 0.439, 0.0232], ["In", 0.1042, 0.9327, 0.9039], ["O", 0.4719, 0.9388, 0.6363], ["Ga", 0.9811, 0.702, 0.92], ["O", 0.1451, 0.5589, 0.7134], ["O", 0.052, 0.4864, 0.5065], ["In", 0.7308, 0.2232, 0.6003], ["O", 0.9539, 0.3162, 0.9748], ["O", 0.6037, 0.3591, 0.5789], ["O", 0.4336, 0.3734, 0.2693], ["In", 0.3468, 0.8666, 0.5386], ["In", 0.5502, 0.6971, 0.8447], ["O", 0.8967, 0.4286, 0.7849], ["O", 0.2038, 0.5007, 0.2045], ["In", 0.1675, 0.0952, 0.6128], ["O", 0.995, 0.3086, 0.2282], ["O", 0.1827, 0.6791, 0.3887]]}, "run_times": ["r²SCAN and HSE06 on the channel's crystal in our DFT code (8 atoms): 28 s on 16 vCPUs (AMD EPYC).", "melt, quench and vibrations of the glass with PET-MAD, 6 runs (115 atoms): 1,125 to 2,936 s each on 4 vCPUs (AMD EPYC, Intel Xeon).", "r²SCAN relaxation of the glass in our DFT code, 6 runs (115 atoms): 161 to 411 s each on 16 vCPUs (AMD EPYC, Intel Xeon).", "levels of the glass in our DFT code, once with HSE06 and twice with dielectric-dependent PBE0, 6 runs (115 atoms): 314 to 656 s each on 16 vCPUs (AMD EPYC, Intel Xeon).", "melt and quench of the insulator on the channel with PET-MAD, 10 runs (265 atoms): 1,167 to 1,641 s each on 16 vCPUs (AMD EPYC).", "r²SCAN relaxation of the stack in our DFT code, 10 runs (265 atoms): 251 to 533 s each on 16 vCPUs (AMD EPYC, Intel Xeon)."]}